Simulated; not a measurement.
{"formula": "Sn6AsSe3S2", "space_group": "C2/m", "property": "relaxed structure and formation energy", "method": {"name": "r²SCAN+rVV10", "program": "dft"}, "notes": ["A learned potential took the relaxation's first steps, and DFT finished it. No distortion of lower symmetry was looked for, except any that an order of spins or orbitals brings, so the crystal may be unstable against one.", "The values with spin–orbit coupling rest on a further run, with no atom moved. All the others leave it out.", "The hull is built from a list of measured and predicted phases of these elements, in the same method. Most of those were relaxed by a learned potential and then loosely by DFT, which in a few left the potential's cell as it was.", "The states at the Fermi level are averaged over about 0.1 eV.", "A label such as Sn1 counts that element's sites, in the structure's order.", "Our list of phases has no other structure of this formula, so none was compared."], "structure": {"cell": {"a": 7.167, "b": 12.455, "c": 7.185, "beta": 109.31}, "sites": [["Sn", "4i", 0.248, 0, 0.7562], ["Sn", "8j", 0.2443, 0.1651, 0.2374], ["As", "2a", 0, 0, 0], ["Se", "2d", 0, 0.5, 0.5], ["Se", "4h", 0, 0.1614, 0.5], ["S", "4g", 0, 0.3303, 0]], "relaxed_in": "r²SCAN+rVV10", "before_relaxation": {"source": "a calculated one from the Alexandria database", "space_group": "C2/m", "cell": {"a": 7.259, "b": 12.627, "c": 7.254, "beta": 109.42}, "sites": [["Sn", "4i", 0.2489, 0, 0.7567], ["Sn", "8j", 0.2445, 0.1655, 0.2374], ["As", "2a", 0, 0, 0], ["Se", "2d", 0, 0.5, 0.5], ["Se", "4h", 0, 0.1619, 0.5], ["S", "4g", 0, 0.3316, 0]]}}, "values": {"formation_energy_eV_per_atom": -0.36, "energy_above_hull_meV_per_atom": 69, "cohesive_energy_eV_per_atom": 3.54, "band_gap_eV": 0.0, "states_at_fermi_level_per_eV_per_atom": 0.28, "unenhanced_sommerfeld_coefficient_mJ_per_K2_per_mol_of_atoms": 0.66, "density_g_per_cm3": 5.97, "volume_Å3_per_atom": 25.22, "magnetic_order": "none", "formation_energy_with_spin_orbit_eV_per_atom": -0.35, "band_gap_with_spin_orbit_eV": 0.0, "states_at_fermi_level_with_spin_orbit_per_eV_per_atom": 0.29, "dimensions_of_bonding": 3, "is_polar": false, "nearest_neighbours_Å": {"Sn–As": 2.87, "Sn–S": 2.87, "Sn–Se": 2.9}, "neighbours": {"Sn1": "1 As at 2.88 Å, 3 Se (2 at 2.90 and 1 at 2.97 Å) and 2 S at 2.95 Å [SnAsSe₃S₂ octahedron]", "Sn2": "1 As at 2.87 Å, 2 S at 2.87 and 2.89 Å and 3 Se (1 at 2.97, 1 at 2.98 and 1 at 3.05 Å) [SnAsS₂Se₃ octahedron]", "As": "6 Sn (4 at 2.87 and 2 at 2.88 Å)", "Se1": "6 Sn (2 at 2.97 and 4 at 2.98 Å)", "Se2": "6 Sn (2 at 2.90, 2 at 2.97 and 2 at 3.05 Å)", "S": "6 Sn (2 at 2.87, 2 at 2.89 and 2 at 2.95 Å)"}, "shortest_distances_of_other_pairs_Å": {"Sn–Sn": 4.0}, "lowest_mixture_of_other_formulas": [{"formula": "SnSe", "space_group": "Pnma", "share_of_atoms": 0.5, "formation_energy_eV_per_atom": -0.478, "structure_is_from": "the Materials Project"}, {"formula": "SnS", "space_group": "Pnma", "share_of_atoms": 0.333, "formation_energy_eV_per_atom": -0.522, "structure_is_from": "the Materials Project"}, {"formula": "SnAs", "space_group": "I4mm", "share_of_atoms": 0.167, "formation_energy_eV_per_atom": -0.094, "structure_is_by_analogy": true}], "energy_above_that_mixture_meV_per_atom": 69}, "notes_on_the_results": {"notes": ["Through its 1 As, 3 Se and 2 S, each Sn shares edges with 12 Sn, and corners with 6 Sn (Sn–As/S/Se–Sn 178 to 180°).", "The formation energy is relative to grey Sn, grey As, trigonal Se and orthorhombic S₈.", "No moments survive from a start with parallel spins."], "on_the_method": {"known_error": "On compounds with a large volume per atom in our tests, it missed measured formation enthalpies by 0.06 eV per atom and volumes by 1.7% on average. Its competing phases and elements may have used any of our builds. Put on one zero, their energies agreed within 0.13 meV per atom in nine of ten, but about one magnetic run in fifty ended in another state."}}, "run_times": {"relaxation_and_ground_state": ["The learned potential PET-MAD, first guess at the structure, which DFT may not use (12 atoms): 12 s on 4 vCPUs (AMD EPYC).", "r²SCAN+rVV10 single point (12 atoms, 36 k-points, spin-polarised): 20 s on 4 vCPUs (AMD EPYC).", "r²SCAN+rVV10 single point, 2 runs (12 atoms, 5×5×5 k-mesh, light settings): 7 s and 12 s (spin-polarised) on 16 vCPUs (AMD EPYC).", "r²SCAN+rVV10 relaxation, 2 runs (12 atoms): 16 s (5×5×5 k-mesh, 7 steps) and 29 s (288 k-points, 5 steps) on 16 vCPUs (AMD EPYC).", "r²SCAN+rVV10 single point with band energies (12 atoms, 180 k-points, bands at 241 k-points): 18 s on 16 vCPUs (AMD EPYC).", "r²SCAN+rVV10 single point with density of states (12 atoms, 4×4×4 k-mesh, 8×8×8 k-mesh for the density of states): 13 s on 16 vCPUs (AMD EPYC).", "r²SCAN+rVV10+SOC single point with density of states (12 atoms, 4×4×4 k-mesh, 8×8×8 k-mesh for the density of states): 41 s on 16 vCPUs (AMD EPYC).", "Together these used 38 vCPU-minutes."]}}